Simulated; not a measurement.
{"formula": "UTeI", "space_group": "Pmmn", "property": "band gap", "method": {"name": "HSE06, without phonons or spin–orbit coupling", "program": "dft", "known_error": "We have no test on such magnets, and in our tests on four magnetic dioxides of actinides HSE06 missed the measured gap by 0.3 eV on average."}, "notes": ["Whether the gap is direct is judged in the zone of the magnetic cell, which is twice as large as the crystal's primitive cell and folds its bands.", "Spin–orbit coupling, which is left out, splits a partly filled f shell, and may change this gap markedly.", "The remaining notes are on the crystal's structure and ground state.", "A partly filled 5f shell has several states in r²SCAN, and a calculation can end in one that is up to 0.1 eV per atom above the lowest, with another gap and another ranking of the magnetic orders.", "The ground state's moments on uranium are the spins alone, without the orbital moments that spin–orbit coupling brings. The real moments on uranium, and their order, may be quite different, or they may vanish.", "r²SCAN puts the filled 5f levels of uranium too high and the empty ones too low, so the real gap may be much wider than r²SCAN's.", "r²SCAN+rVV10 can choose the wrong magnetic order, or give one to a crystal that really has none."], "caution": "The crystal's structure or ground state is in some doubt; see the notes after the results.", "structure": {"origin_choice": 2, "cell": {"a": 4.517, "b": 6.27, "c": 8.722}, "sites": [["U", "2a", 0.25, 0.25, 0.1427], ["Te", "2b", 0.25, 0.75, 0.1144], ["I", "2b", 0.25, 0.75, 0.6076]], "relaxed_in": "r²SCAN+rVV10", "starting_structure": "a calculated one from the Alexandria database"}, "values": {"band_gap_eV": 1.48, "gap_type": "indirect, but nearly direct", "least_direct_gap_eV": 1.49, "band_gap_with_spin_orbit_eV": null}, "ground_state": {"method": "r²SCAN+rVV10", "program": "dft", "energy_above_hull_meV_per_atom": 77, "band_gap_eV": 0.51, "band_gap_with_spin_orbit_eV": 0.35, "magnetic_order": "antiferromagnetic"}, "notes_on_the_results": {"notes": ["HSE06 with spin–orbit coupling isn't set up here for magnets. The change that the coupling makes in r²SCAN+rVV10 would leave a gap of 1.32 eV, but what it does to this partly filled shell there needn't hold in HSE06.", "The remaining notes are on the crystal's structure and ground state.", "In its magnetic order, a distortion shifts atoms by up to 0.02 Å, which is averaged out in the structure that is given."]}, "run_times": {"this_property": ["HSE06 single point with band energies, with its SCF unconverged, 2 runs (12 atoms, 18 k-points, bands at 8 k-points, spin-polarised): 2.1 to 3.3 min each on 16 vCPUs.", "PBEsol+U single point, 2 runs (12 atoms, 6 k-points, spin-polarised): 34 s to 4.4 min each on 4 vCPUs (Intel Xeon).", "PBEsol+U search for the lowest filling of the orbitals (12 atoms, 6 k-points, spin-polarised, light settings): 6.2 min on 4 vCPUs (Intel Xeon).", "HSE06 single point with band energies (12 atoms, 18 k-points, bands at 8 k-points, spin-polarised): 20 min on 16 vCPUs (Intel Xeon).", "Together these used 7.5 vCPU-hours."]}}